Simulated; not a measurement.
{"formula": "LaSc2Au4Al", "space_group": "R-3m", "property": "relaxed structure and formation energy", "method": {"name": "r²SCAN", "program": "our DFT code", "known_error": "On alloys and other crystals with few anions or none in our tests, it missed measured formation enthalpies by 0.05 eV per atom and volumes by 1.5% on average. Its competing phases and elements may have used any of our builds. Put on one zero, their energies agreed within 0.13 meV per atom in nine of ten, but about one magnetic run in fifty ended in another state."}, "notes": ["A learned potential took the relaxation's first steps, and DFT finished it. No distortion of lower symmetry was looked for, except any that an order of spins or orbitals brings, so the crystal may be unstable against one.", "The values with spin–orbit coupling rest on a further run, with no atom moved. All the others leave it out. In our tests on six compounds, our DFT code and VASP differed by 0.01 eV per atom on average in the coupling's effect on the formation energy.", "The hull is built from a list of measured and predicted phases of these elements, in the same method. Most of those were relaxed by a learned potential and then loosely by DFT, which in a few left the potential's cell as it was.", "In our tests the cohesive energies of 22 transition metals missed by 0.4 eV per atom on average, and a compound carries its elements' errors in proportion.", "The states at the Fermi level are averaged over about 0.1 eV.", "A label such as Au1 counts that element's sites, in the structure's order.", "The formation energy is relative to double hcp La, hcp Sc (ferromagnetic in r²SCAN, unlike the real metal; the moments lower that metal by about 40 meV per Sc atom), fcc Au and fcc Al.", "Our list of phases has no other structure of this formula, so none was compared."], "values": {"formation_energy_eV_per_atom": -0.779, "energy_above_hull_meV_per_atom": 83, "cohesive_energy_eV_per_atom": 4.44, "band_gap_eV": 0.0, "states_at_fermi_level_per_eV_per_atom": 0.49, "unenhanced_sommerfeld_coefficient_mJ_per_K2_per_mol_of_atoms": 1.14, "density_g_per_cm3": 10.23, "volume_Å3_per_atom": 21.18, "magnetic_order": "none", "formation_energy_with_spin_orbit_eV_per_atom": -0.81, "band_gap_with_spin_orbit_eV": 0.0, "states_at_fermi_level_with_spin_orbit_per_eV_per_atom": 0.44, "dimensions_of_bonding": 3, "is_polar": false, "nearest_neighbours_Å": {"Au–Al": 2.69, "Sc–Au": 2.77, "La–Au": 3.26}, "neighbours": {"La": "8 Au (6 at 3.26 and 2 at 3.43 Å) and 6 Sc at 3.82 Å", "Sc": "7 Au (3 at 2.77, 3 at 2.81 and 1 at 2.94 Å), 3 Al at 3.24 Å and 3 La at 3.82 Å", "Au1": "4 Sc (3 at 2.77 and 1 at 2.94 Å), 3 Al at 2.90 Å, 3 Au at 3.11 Å and 1 La at 3.43 Å", "Au2": "1 Al at 2.69 Å, 3 Sc at 2.81 Å, 3 Au at 3.11 Å and 3 La at 3.26 Å", "Al": "8 Au (2 at 2.69 and 6 at 2.90 Å) and 6 Sc at 3.24 Å"}, "lowest_mixture_of_other_formulas": [{"formula": "ScAuAl", "space_group": "P-62c", "share_of_atoms": 0.375, "formation_energy_eV_per_atom": -0.824, "structure_is_from": "the Materials Project"}, {"formula": "La3Au4", "space_group": "R-3", "share_of_atoms": 0.292, "formation_energy_eV_per_atom": -0.904, "structure_is_by_analogy": true}, {"formula": "ScAu2", "space_group": "I4/mmm", "share_of_atoms": 0.25, "formation_energy_eV_per_atom": -0.874, "structure_is_from": "the Materials Project"}, {"formula": "ScAu", "space_group": "Cmcm", "share_of_atoms": 0.083, "formation_energy_eV_per_atom": -0.86, "structure_is_by_analogy": true}], "energy_above_that_mixture_meV_per_atom": 83}, "structure": {"cell": {"a": 4.639, "c": 27.278}, "sites": [["La", "3a", 0, 0, 0], ["Sc", "6c", 0, 0, 0.2337], ["Au", "6c", 0, 0, 0.1258], ["Au", "6c", 0, 0, 0.4014], ["Al", "3b", 0, 0, 0.5]], "relaxed_in": "r²SCAN", "before_relaxation": {"source": "a calculated one from the Alexandria database", "space_group": "R-3m", "cell": {"a": 4.685, "c": 27.013}, "sites": [["La", "3a", 0, 0, 0], ["Sc", "6c", 0, 0, 0.2356], ["Au", "6c", 0, 0, 0.1264], ["Au", "6c", 0, 0, 0.3993], ["Al", "3b", 0, 0, 0.5]]}}, "notes_on_the_results": {"notes": ["The ScAu in the mixture lies 5 meV per atom below a measured form, which is in space group Pm-3m (COD 1510291).", "No lower state came from starting with parallel spins."]}, "run_times": {"relaxation_and_ground_state": ["The learned potential PET-MAD, first guess at the structure, which DFT may not use (8 atoms): 11 s on 4 vCPUs (AMD EPYC).", "Our DFT code, r²SCAN single point, 5 runs (8 atoms): from 6 s (242 k-points, light settings) to 23 s (242 k-points, spin-polarised, light settings) on 4 vCPUs, summing to 58 s.", "Our DFT code, r²SCAN relaxation (8 atoms, 256 k-points, 5 steps): 9 s on 16 vCPUs (Intel Xeon).", "Our DFT code, r²SCAN single point with band energies (8 atoms, 338 k-points, bands at 154 k-points): 10 s on 16 vCPUs (Intel Xeon).", "Our DFT code, r²SCAN single point with density of states (8 atoms, 128 k-points, 1,024-point k-mesh for the density of states): 25 s on 4 vCPUs (Intel Xeon).", "Our DFT code, r²SCAN+SOC single point with density of states (8 atoms, 128 k-points, 1,024-point k-mesh for the density of states): 19 s on 16 vCPUs (Intel Xeon).", "Together these used 16 vCPU-minutes."]}}